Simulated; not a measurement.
{"formula": "Fe2AlB2", "space_group": "Cmmm", "property": "dilute substitutional solute", "of": {"solute": "O", "on_the_site_of": "B"}, "method": {"name": "r²SCAN supercell, relaxed in a fixed cell and corrected for its strain", "program": "dft", "known_error": "In pure non-magnetic metals, plain r²SCAN missed 22 measured heats of solution by 0.13 eV on average and up to 0.5, 32 changes of volume by 0.6 Å³ and up to 3.8, with transition metals' the worst, and 18 bindings with a vacancy by 0.07 eV and up to 0.2, and all three heats at saturation were 0.3 to 0.7 eV too high; no compound was checked; no magnet was checked in this functional."}, "notes": ["One atom of O took the place of one of B in a ferromagnetic supercell of 100 atoms that repeats every 10.7 Å, and the atoms were relaxed in the fixed cell.", "The remaining notes are on the crystal's structure and ground state.", "r²SCAN puts the magnetic metals Cr, Fe and Co too low in energy beside many of their compounds, so one that has been made can seem unstable, most of all where that element is among its competing phases.", "r²SCAN can give a metal moments that are too large, or that the real one lacks, and can choose the wrong order."], "caution": "The crystal's structure or ground state is in some doubt; see the notes after the results.", "values": {"replaces": "B", "heat_of_solution_from_its_element_eV": 0.46, "chemical_potential_of_the_replaced_atom_for_that_heat_from_its_element_eV": -0.44, "heat_of_solution_at_saturation_eV": 5.71, "change_of_volume_Å3_per_solute_atom": 4.8}, "structure": {"cell": {"a": 2.89, "b": 10.939, "c": 2.864}, "sites": [["Fe", "4i", 0, 0.1472, 0], ["Al", "2c", 0.5, 0, 0.5], ["B", "4j", 0, 0.2943, 0.5]], "relaxed_in": "r²SCAN", "starting_structure": "a measured one from the Crystallography Open Database"}, "ground_state": {"method": "r²SCAN", "program": "dft", "energy_above_hull_meV_per_atom": 5, "magnetic_order": "ferromagnetic"}, "notes_on_the_results": {"notes": ["Its heat of solution on B is 0.46 eV, counted from O₂ molecules. That is for the growth of the host that favours the solute most, with a chemical potential, counted from the element at 0 K, of −0.44 eV for B, in equilibrium with solid Fe₂Al from Alexandria. At saturation the heat on B is 5.71 eV, with chemical potentials, counted from the elements at 0 K, of −5.25 eV for O and −0.44 eV for B, in equilibrium with solid Fe₂Al from Alexandria, solid Al₂O₃ from the Materials Project and solid Fe₂B from the Materials Project. That heat depends on how stable solid Fe₂Al really is, for which only a predicted structure was used. The higher the heat at saturation, the less dissolves there. The other elements' sites weren't calculated, and may be cheaper.", "Relaxing moves the nearest atoms: 2 B by 0.02 Å outwards. The O ends 0.90 Å off the site, and as nearest neighbours has 1 Al at 1.68 Å. By the cell's stress and the host's bulk modulus, each atom of O would swell the crystal by 4.8 Å³, or 53% of a mean atom's volume. For the fixed cell's strain, 0.01 eV has been taken off its energy there. The O has next to no moment. It changes the crystal's net moment by +0.73 μB.", "No site between the atoms was calculated. The cell was relaxed again after the O had been pushed 0.3 Å off its place, so that no symmetry could hold it. That gained no more than 0.02 eV. A lower form may still have been missed. Zero-point motion and the entropy of vibrations are left out.", "The remaining notes are on the crystal's structure and ground state.", "The crystal lies 5 meV per atom above another structure of this formula, one from our own calculations in space group Pbam."]}, "run_times": {"this_property": ["Choice of a supercell: 2 s on 16 vCPUs (AMD EPYC).", "r²SCAN single point (5 atoms, 3,840 k-points, spin-polarised): 40 s on 16 vCPUs (AMD EPYC).", "r²SCAN single point, 3 runs (spin-polarised): from 40 s (5 atoms, 3,840 k-points) to 6.8 min (100 atoms, 192 k-points) on 16 vCPUs (AMD EPYC), summing to 8.3 min.", "r²SCAN relaxation in a fixed cell, 3 runs (100 atoms, 16 k-points, spin-polarised): from 91 s to 3.2 min (both of those: 6 steps) on 16 vCPUs (AMD EPYC), summing to 6.4 min.", "Together these used 4.1 vCPU-hours.", "Its runs, timed or not, include those on the perfect crystal, but not any shared ones behind its elements' energies and its competing phases."]}}